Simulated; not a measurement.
{"formula": "Na6BaBr8", "space_group": "Fm-3m", "property": "orbital make-up of the electronic states", "method": {"name": "r²SCAN+rVV10, with Löwdin's projections of the states", "program": "our DFT code", "known_error": "In our tests on 61 crystals, our DFT code and VASP agreed within 0.05 eV on a centre and 1 point on a share nine times in ten, but another choice of orbitals often changes a share by 10 to 60% of itself, and typically moves a centre by 0.1 eV, or by 0.3 for an early metal's d and 0.7 for a metal's p."}, "notes": ["Our DFT code projects the states on free atoms' orbitals, made orthogonal by Löwdin's method, and our own script averages over energy, so counts and shares are approximate.", "A shell's centre is the mean energy of the middle 80% of its filled states, over all its element's atoms, and its marks are the means around their 10% and 90% points. Its count includes its share of the bonds, so a formally empty shell has one too.", "Energies are from the valence-band top, and states are counted down to −17 eV. A shell may have gaps between its marks, so its centre is a mean and needn't be a level. Weight in a distant band can pull a mark far out, and the centre too.", "The shares of the highest filled and the lowest empty state are means over any states that are degenerate with them. Those within 0.3 eV can differ, since a flatter band nearby can outweigh that state.", "The empty d shell of Ba is projected on for the shares, and not for the counts.", "The d shell of Ba is wide enough to take in part of the neighbours' states, so its weight in the filled states can be too high.", "These states are calculated without spin–orbit coupling, which would split Ba 5p and Br 4p.", "The remaining notes are on the crystal's structure and ground state.", "The gap of a halide in r²SCAN+rVV10 is typically 25 to 35% too narrow, by our tests."], "caution": "Some of these results are doubtful; see the notes after them.", "structure": {"cell": {"a": 11.992}, "sites": [["Na", "24d", 0, 0.25, 0.25], ["Ba", "4a", 0, 0, 0], ["Br", "8c", 0.25, 0.25, 0.25], ["Br", "24e", 0.2613, 0, 0]], "relaxed_in": "r²SCAN+rVV10", "starting_structure": "a calculated one from the Alexandria database"}, "values": {"filled_shells": {"Ba 5p": {"electrons_per_atom": 6.0, "centre_eV": -10.57, "lower_mark_eV": -11.4, "upper_mark_eV": -10.4}, "Br 4p": {"electrons_per_atom": 5.7, "centre_eV": -0.87, "lower_mark_eV": -1.7, "upper_mark_eV": -0.2}}, "shares_within_0.3_eV_of_the_valence_band_top_percent": {"Br 4p": 97, "Ba 5d": 1, "the rest": 2}, "shares_within_0.3_eV_of_the_conduction_band_bottom_percent": {"Br 4p": 3, "the rest": 97}, "shares_of_the_highest_filled_state_percent": {"Br 4p": 99, "the rest": 1}, "shares_of_the_lowest_empty_state_percent": {"Br 4p": 1, "the rest": 99}}, "ground_state": {"method": "r²SCAN+rVV10", "program": "our DFT code", "energy_above_hull_meV_per_atom": 66, "magnetic_order": "none"}, "notes_on_the_results": {"notes": ["The highest energy at which Ba 5p holds most of the states is −10.52 eV, and the next band begins 8.30 eV above that.", "The rest of the states lies in shells that aren't named, such as most elements' outer s, or in no orbital, as between the atoms. At the conduction-band bottom it is so large that the named shells are a poor description. Most metals' empty p shells aren't projected on, so their neighbours' counts and shares take in part of that weight."]}, "run_times": {"this_property": ["Our DFT code, r²SCAN+rVV10 single point with density of states, 2 runs (15 atoms, 4×4×4 k-mesh, 8×8×8 k-mesh for the density of states): 14 to 15 s each on 16 vCPUs (Intel Xeon).", "Of these, the runs added for the analysis of the shells (methods run: r²SCAN+rVV10) used 3.7 vCPU-minutes.", "Of these, the runs added for the analysis of the band edges (methods run: r²SCAN+rVV10) used 4.0 vCPU-minutes.", "A calculation may also rest on runs that weren't added for it."]}}